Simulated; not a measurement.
{"formula": "Ba2CeBe2P4", "space_group": "C2/m", "property": "orbital make-up of the electronic states", "method": {"name": "r²SCAN, with Löwdin's projections of the states", "program": "our DFT code", "known_error": "In our tests on 61 crystals, our DFT code and VASP agreed within 0.05 eV on a centre and 1 point on a share nine times in ten, but another choice of orbitals often changes a share by 10 to 60% of itself, and typically moves a centre by 0.1 eV, or by 0.3 for an early metal's d and 0.7 for a metal's p."}, "notes": ["Our DFT code projects the states on free atoms' orbitals, made orthogonal by Löwdin's method, and our own script averages over energy, so counts and shares are approximate.", "A shell's centre is the mean energy of the middle 80% of its filled states, over all its element's atoms, and its marks are the means around their 10% and 90% points. Its count includes its share of the bonds, so a formally empty shell has one too.", "Energies are from the valence-band top, and states are counted down to −12 eV, or −17 for Ba 5p, Ce 5d and P 3p. A shell may have gaps between its marks, so its centre is a mean and needn't be a level. Weight in a distant band can pull a mark far out, and the centre too.", "The shares of the highest filled and the lowest empty state are means over any states that are degenerate with them. Those within 0.3 eV can differ, since a flatter band nearby can outweigh that state.", "The rest of the states lies in shells that aren't named, such as most elements' outer s, or in no orbital, as between the atoms. Most metals' empty p shells aren't projected on, so their neighbours' counts and shares take in part of that weight.", "The empty d shell of Ba is projected on for the shares, and not for the counts.", "The d shells of Ba and Ce are wide enough to take in part of the neighbours' states, so their weight in the filled states can be too high.", "These states are calculated without spin–orbit coupling, which would split Ba 5p and Ce 4f.", "The remaining notes are on the crystal's structure and ground state.", "r²SCAN leaves the 4f electron of trivalent Ce at the Fermi level, which can make an insulator a metal. A partly filled 4f shell has several states in r²SCAN, and a calculation can end in one that is up to 0.1 eV per atom above the lowest."], "caution": "The crystal's structure or ground state is in some doubt; see the notes after the results.", "structure": {"cell": {"a": 14.923, "b": 4.001, "c": 7.459, "beta": 110.96}, "sites": [["Ba", "4i", 0.1367, 0, 0.5746], ["Ce", "2a", 0, 0, 0], ["Be", "4i", 0.3244, 0, 0.0224], ["P", "4i", 0.205, 0, 0.1506], ["P", "4i", 0.4734, 0, 0.238]], "relaxed_in": "r²SCAN", "starting_structure": "a calculated one from the Alexandria database"}, "values": {"filled_shells": {"Ba 5p": {"electrons_per_atom": 6.0, "centre_eV": -13.17, "lower_mark_eV": -13.6, "upper_mark_eV": -12.1}, "Ce 5d": {"electrons_per_atom": 2.3, "centre_eV": null, "lower_mark_eV": null, "upper_mark_eV": -0.9}, "Ce 4f": {"electrons_per_atom": 1.0, "centre_eV": -0.65, "lower_mark_eV": -1.9, "upper_mark_eV": -0.2}, "P 3p": {"electrons_per_atom": 4.1, "centre_eV": -1.85, "lower_mark_eV": -3.8, "upper_mark_eV": -0.5}}, "shares_within_0.3_eV_of_the_valence_band_top_percent": {"P 3p": 64, "Ce 4f": 23, "Ba 5d": 7, "Ce 5d": 2, "the rest": 5}, "shares_within_0.3_eV_of_the_conduction_band_bottom_percent": {"Ce 4f": 93, "Ba 5d": 3, "Ce 5d": 2, "P 3p": 1, "the rest": 2}, "shares_of_the_highest_filled_state_percent": {"P 3p": 59, "Ce 4f": 32, "Ba 5d": 6, "the rest": 3}, "shares_of_the_lowest_empty_state_percent": {"Ba 5d": 43, "Ce 5d": 27, "Ce 4f": 15, "P 3p": 3, "the rest": 11}}, "ground_state": {"method": "r²SCAN", "program": "our DFT code", "energy_above_hull_meV_per_atom": 44, "magnetic_order": "none"}, "notes_on_the_results": {"notes": ["Part of Ce 5d lies far down, among the s bands, which pull its lower mark down to −9.3 eV, and can pull its centre too, which comes out at −2.99 eV, so neither is given as a value.", "The highest energy at which Ba 5p holds most of the states is −12.74 eV, and the next band begins 1.90 eV above that.", "The remaining notes are on the crystal's structure and ground state.", "At its size, the gap in r²SCAN is typically 20 to 40% too narrow, by our tests, and can be under half the real one.", "Its Ce comes out tetravalent, with no moment, which is doubtful in a compound without N, O, F or Cl: in our tests Ce was trivalent in all 30 such compounds that had a gap and a measured structure, though most of their formulas ask for that. So the real crystal, if it exists, may have moments on Ce, and then a narrower gap or none, whatever the method's usual error."]}, "run_times": {"this_property": ["Our DFT code, r²SCAN single point with density of states, 2 runs (9 atoms, 320 k-points, 1,800-point k-mesh for the density of states): 38 to 41 s each on 16 vCPUs (Intel Xeon).", "Of these, the runs added for the analysis of the shells (methods run: r²SCAN) used 10 vCPU-minutes.", "Of these, the runs added for the analysis of the band edges (methods run: r²SCAN) used 11 vCPU-minutes.", "A calculation may also rest on runs that weren't added for it."]}}